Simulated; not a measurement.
{"formula": "Cu3Mn(PO4)4", "space_group": "Pm", "property": "a calculation that gave no result", "of": {"calculation": "a fit to the energies of spin orders", "settings": {"transition": "Curie"}}, "method": {"name": "a fit to the energies of spin orders, for the crystal as relaxed in r²SCAN+U (U = 3 eV on Cu and 1.7 eV on Mn)", "program": "The DFT code for the ground state"}, "notes": ["The remaining notes are on the crystal's structure and ground state.", "In our tests on ten oxides and oxychlorides of divalent Cu, the gap in r²SCAN with a U missed measured ones by 0.4 eV on average, and was from 1.0 too narrow to 0.4 too wide.", "r²SCAN+U can choose the wrong magnetic order, or give one to a crystal that really has none.", "Where Cu is beyond divalent, the gap and the moments can be false: r²SCAN with a U gave both to LaCuO₃, whose films are paramagnetic metals (Wang et al., arXiv:2504.07369, 2025)."], "caution": "The crystal's structure or ground state is in some doubt; see the notes after the results.", "structure": {"cell": {"a": 5.023, "b": 5.945, "c": 9.865, "beta": 91.92}, "sites": [["Cu", "1a", 0, 0, 0], ["Cu", "1a", 0.2429, 0, 0.4948], ["Cu", "1b", 0.5039, 0.5, 0.8784], ["Mn", "1b", 0.8186, 0.5, 0.3945], ["P", "1a", 0.4291, 0, 0.8014], ["P", "1a", 0.8093, 0, 0.2914], ["P", "1b", 0.3192, 0.5, 0.5781], ["P", "1b", 0.9481, 0.5, 0.0798], ["O", "1a", 0.111, 0, 0.319], ["O", "1a", 0.1305, 0, 0.8279], ["O", "1a", 0.4608, 0, 0.6474], ["O", "1a", 0.7647, 0, 0.1367], ["O", "1b", 0.2749, 0.5, 0.7306], ["O", "1b", 0.6159, 0.5, 0.5535], ["O", "1b", 0.6453, 0.5, 0.0532], ["O", "1b", 1.0023, 0.5, 0.2341], ["O", "2c", 0.0893, 0.3004, 0.0137], ["O", "2c", 0.157, 0.3075, 0.507], ["O", "2c", 0.5822, 0.1988, 0.8672], ["O", "2c", 0.6717, 0.2047, 0.3557]], "relaxed_in": "r²SCAN+U (U = 3 eV on Cu and 1.7 eV on Mn)", "starting_structure": "a calculated one from the Alexandria database"}, "ground_state": {"method": "r²SCAN+U", "program": "dft", "energy_above_hull_meV_per_atom": 123, "magnetic_order": "ferromagnetic", "kind_of_order_is_decided_in_this_method": false}, "notes_on_the_results": {"notes": ["The calculation in r²SCAN+U (U = 3 eV on Cu and 1.7 eV on Mn) gave no ordering temperature. The couplings were to be fitted to the energies of collinear orders. 16 runs were made, in cells of up to 48 atoms, of which 2 are left out, for moments that changed their sizes or directions. The k-meshes have 36 to 72 points. That leaves too few to fix the couplings, so there are no values. Spins that turn over or change size with their order don't follow a Heisenberg model.", "The remaining notes are on the crystal's structure and ground state.", "The magnetic order is undecided, since the lowest states are too close to rank with confidence."]}, "run_times": {"this_calculation": ["r²SCAN+U single point, 16 runs (spin-polarised): from 20 s (24 atoms, 72 k-points) to 2.3 min (48 atoms, 36 k-points) on 16 vCPUs (AMD EPYC), summing to 16 min."]}}